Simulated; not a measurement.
{"formula": "CdBeSe2", "space_group": "I-42d", "property": "electronic permittivity and Born charges", "method": {"name": "HSE06 perturbation theory, with the ions held, on the structure from r²SCAN", "program": "dft", "known_error": "In our tests of HSE06 on 19 crystals without moments, the electronic permittivity was typically 2% from the measured one, and at worst 35% too low."}, "notes": ["The indices and the reflectance, at normal incidence, hold well below the gap and above the vibrations, and the polarisability is by Clausius and Mossotti's relation. A single permittivity is a mean over directions, and the single index and the reflectance follow from the mean electronic permittivity. The principal indices are listed lowest first, and the birefringence is their spread.", "Tensors have x along a and y in the plane of a and b, and a Born tensor is that of the atom at its site's listed position, with a row for each direction of the field.", "The structure's stability wasn't tested in HSE06.", "The remaining notes are on the crystal's structure and ground state.", "The gap in r²SCAN is typically 20 to 30% too narrow, by our tests."], "structure": {"cell": {"a": 5.731, "c": 10.8}, "sites": [["Cd", "4a", 0, 0, 0], ["Be", "4b", 0, 0, 0.5], ["Se", "8d", 0.3088, 0.25, 0.125]], "relaxed_in": "r²SCAN", "starting_structure": "a calculated one from the Alexandria database"}, "values": {"electronic_permittivity": 5.99, "refractive_index": 2.45, "principal_refractive_indices": [2.393, 2.475, 2.475], "birefringence": 0.082, "reflectance_below_the_gap": 0.176, "electronic_polarisability_Å3_per_formula_unit": 13.2, "electronic_permittivity_tensor": [[6.13, 0, 0], [0, 6.13, 0], [0, 0, 5.73]], "born_charges_e": [{"site": "Cd", "mean": 2.2, "tensor": [[2.3, -0.12, 0], [0.12, 2.3, 0], [0, 0, 2.0]]}, {"site": "Be", "mean": 1.74, "tensor": [[1.7, 0.16, 0], [-0.16, 1.7, 0], [0, 0, 1.83]]}, {"site": "Se", "mean": -1.97, "tensor": [[-1.95, 0, 0], [0, -2.05, 0.31], [0, 0.23, -1.91]]}]}, "ground_state": {"method": "r²SCAN", "program": "dft", "energy_above_hull_meV_per_atom": 29, "magnetic_order": "none"}, "run_times": {"this_property": ["HSE06 single point (8 atoms, 3×3×3 k-mesh): 15 s on 16 vCPUs (AMD EPYC).", "HSE06 DFPT permittivity and Born charges with their ground state (8 atoms, 3×3×3 k-mesh, 4×4×4 k-mesh for the field's response in a reduced basis, 8×8×8 k-mesh for the sum of the electric susceptibility, 3×3×3 k-mesh for the exact exchange in that response): 14 min on 16 vCPUs (AMD EPYC).", "Together these used 3.8 vCPU-hours."]}}